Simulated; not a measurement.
{"step": "CH2NH2* → CH2NH* + H*", "face": "β-Mo₂N(001)", "about": "Part of a network of reactions for the thermal atomic layer deposition of Mo2N on itself. The slab was cut from the crystal at rev-vdW-DF2's lattice (a = 4.244, c = 7.987 Å), and is 10.3 Å thick, with its lowest 67% of atoms held and Mo and N outermost. In rev-vdW-DF2 it had the lowest surface energy of 12 endings with the film's own formula, of 8 low-index faces that aren't polar, each in its smallest cell. In rev-vdW-DF2's tests of this slab with Cl, CO and an adatom, a finer k-mesh than the energies' moved an energy of adsorption by up to 0.03 eV (1.3%), a wider cell (where the site was the same) by 0.01 eV (0.4%), and more held layers by 0.01 eV (0.6%), where the percentages are of those energies' mean size. In rev-vdW-DF2 3.5% of the bulk crystal's phonon modes are imaginary, down to 125i cm⁻¹, so it may distort, though this slab didn't. By that functional's static energies this ending would take up more N wherever the film is stable, so a lone fragment here binds to a face that would probably be partly covered. Vibrations are taken on a rigid slab, so by the reduced mass the stretch of a bond to one of its N, other than H's, can be a quarter or more too low. The film is taken to be this form of the crystal, though it may grow in another, or be amorphous.", "method": "Plane-wave PAW DFT in our DFT code. rev-vdW-DF2 made the structures and vibrations, from starts that learned potentials proposed, and r²SCAN+rVV10, optB88-vdW and RPBE are single points on those structures. optB88-vdW is close kin to rev-vdW-DF2, so their agreement shows little, and RPBE has no dispersion, so it binds large fragments too weakly. A star marks what is adsorbed. Each fragment is alone in its cell on a clean face, where a film that grows is crowded and rough. Energies are electronic, with no zero-point energy unless they say so. The slab is Mo72N36, with its lowest 72 atoms held, in a cell of 1.08 nm² by 25 Å, with a dipole correction. Its k-mesh is 2×2 shifted for structures and 3×3 shifted for energies, which are extrapolated from a Gaussian smearing of 0.2 eV. Each energy had a search for lower electronic states. rev-vdW-DF2's also tested for a magnet, and the other methods have spin only where it found one. Wavenumbers are with the slab held still, so by the reduced mass the stretch of a bond to one of its atoms is too low, by up to about half where that atom is much the lighter. Reactants and products are each at their lowest found, and apart, from runs that aren't among those timed here. Atoms count as bonded within 1.22 times the sum of their covalent radii plus 0.1 Å, and hollows of different stacking aren't told apart.", "search": "The learned potential PET-MAD began 18 scans and 40 guesses with the bonds half made, and refined the lowest, which it also tried at 24 other places. Another learned potential climbed from 32 copies of the lowest tops. DFT tried 3 of the lowest paths, and a lower one may exist. Moves between sites and conformers are taken to be faster than the step. One calculator jumped between all these structures, which is the likely cause of any warning on its trajectory's energy.", "known_errors": ["Against 15 barriers of small molecules on Ru, Rh, Ir and NiAl, derived from measurements (three are those of functionals that match molecular beams, one of them RPBE), the mean absolute error was 0.41 eV (46% of the mean size) in rev-vdW-DF2, 0.50 (55%) in r²SCAN+rVV10, 0.35 (39%) in optB88-vdW and 0.16 (18%) in RPBE. On average rev-vdW-DF2 put the 7 from the gas 0.56 eV (77%) too low, the 5 splittings on the surface 0.29 eV (31%) too low and the 3 recombinations 0.28 eV (22%) too high. In rev-vdW-DF2, 29 differences between them of over 0.2 eV (0.87 on average) were 58% off, and 86% had the right sign. So rev-vdW-DF2 missed our pass mark (0.2 eV and 25%, with differences under 50% off and 85% right in sign). RPBE met it. Trends between faces are barely tested. No measured case had a halogen, a precursor or a large ligand, or was on Mo or a silicide.", "A random 162 steps were searched again on PET-MAD alone, about three times as hard and from another seed. In rev-vdW-DF2 its top was over 0.1 eV lower (about 14% of a typical barrier) in 24, and that much higher in 11. Only 10 of the lower ones were converged saddles that lead to the products, and those were at most 0.5 eV lower.", "As a test of the program alone, VASP made r²SCAN+rVV10 single points on the same structures for 1099 steps of smaller fragments without spin. Its barriers differed from our DFT code's by a mean 0.004 eV (0.6% of their mean size), and by at most 0.03."], "outcome": "The top is a saddle that was converged on DFT's forces, with a negative curvature along its mode. DFT relaxations from its two sides gave the structures before and after it. Those could stop at 0.05 eV/Å, so either may be a shelf and no true minimum.", "top_above_the_reactants_eV": {"rev-vdW-DF2": 1.04, "r²SCAN+rVV10": 1.12, "optB88-vdW": 1.1, "RPBE": 1.2, "range": "0.16 eV, 14% of their mean size (0.08 eV without RPBE)"}, "reaction_energy_eV": {"rev-vdW-DF2": -0.54, "r²SCAN+rVV10": -0.49, "optB88-vdW": -0.42, "RPBE": -0.2, "range": "0.34 eV, 82% of their mean size (0.12 eV without RPBE)", "signs": "agree"}, "rates": {"about": "By transition-state theory, at kT/h over the highest in free energy of the top and the two sides, with no tunnelling, diffusion or count of equivalent paths. Where two fragments meet, a constant is per site, and is to be multiplied by both coverages. The adsorbate's atoms vibrate harmonically on a rigid slab, with imaginary modes and those under 50 cm⁻¹ raised to that, which understates the entropy of what is loosely bound.", "°C": [200, 300, 400], "forward": {"rev-vdW-DF2_zero_point_change_to_the_top_eV": -0.24, "rev-vdW-DF2_prefactor_over_the_top_at_300_°C_per_s": "3.1e+12", "log10_rate_constant_per_s": {"rev-vdW-DF2": [3.9, 5.5, 6.6], "r²SCAN+rVV10": [3.0, 4.7, 5.9], "optB88-vdW": [3.3, 4.9, 6.1], "RPBE": [2.2, 4.0, 5.4], "range": [1.7, 1.5, 1.2], "range_without_RPBE": [0.9, 0.8, 0.7]}}, "backward": {"rev-vdW-DF2_zero_point_change_to_the_top_eV": 0.02, "rev-vdW-DF2_prefactor_over_the_top_at_300_°C_per_s": "1.3e+13", "log10_rate_constant_per_s": {"rev-vdW-DF2": [-4.0, -1.0, 1.2], "r²SCAN+rVV10": [-4.3, -1.2, 0.9], "optB88-vdW": [-3.3, -0.4, 1.6], "RPBE": [-2.1, 0.6, 2.5], "range": [2.2, 1.8, 1.6], "range_without_RPBE": [1.0, 0.8, 0.7]}}}, "in_rev-vdW-DF2": {"apart": {"CH2NH2*": "C to 1 Mo; N to 1 Mo", "CH2NH*": "C to 2 Mo; H to 1 Mo; N to 2 Mo", "H*": "H to 4 Mo"}, "along_the_path": {"before": {"eV_against_the_top_on_the_structures_mesh": -1.05, "parting_N4–H6_Å": 1.02, "bonded": "C to 1 Mo; N to 1 Mo"}, "top": {"eV_against_the_top_on_the_structures_mesh": 0.0, "parting_N4–H6_Å": 1.49, "bonded": "C to 1 Mo; N to 1 Mo; H to 1 Mo"}, "after": {"eV_against_the_top_on_the_structures_mesh": -0.92, "parting_N4–H6_Å": 2.44, "bonded": "C to 1 Mo; N to 2 Mo; H to 2 Mo"}}, "at_the_top": {"bonds_to_the_slab_Å": {"C1–Mo(s)": [2.22], "N4–Mo(s)": [2.11], "H6–Mo(s)": [2.02]}, "own_bonds_Å": {"C1–H2": 1.1, "C1–H3": 1.1, "C1–N4": 1.47, "N4–H5": 1.03}, "bader_charge_e": -0.74, "bader_charges_e": {"C1": 0.04, "H2": -0.0, "H3": -0.01, "N4": -1.04, "H5": 0.35, "H6": -0.07}, "work_function_eV": {"clean": 4.15, "with_it": 3.99}, "d_band_centre_of_the_bonded_atoms_when_clean_eV": -0.28, "largest_move_of_a_slab_atom_Å": 0.14, "wavenumbers_cm-1": "1277i 169 238 269 434 462 563 601 783 933 1003 1044 1125 1199 1395 2906 2961 3302", "structure_Å": "C1 0.00 0.00 1.79; H2 -0.98 0.03 2.30; H3 0.70 -0.61 2.38; N4 0.50 1.37 1.58; H5 0.82 1.87 2.41; H6 1.76 0.96 0.89; Mo(s) -0.24 -0.67 -0.32; Mo(s) -0.18 2.28 -0.20; Mo(s) 2.73 2.23 -0.33"}}, "doubts": ["Some of these results are doubtful; see the notes after them."], "notes_on_the_results": {"doubts": ["CH2NH2* had the program's warning on its electronic state: density in vacuum."]}, "run_times": ["a search for a fragment's poses with the learned potential PET-MAD (114 atoms): 340 s on 16 vCPUs (Intel Xeon).", "a search for a step's saddles with the learned potential PET-MAD (114 atoms): 1,313 s on 16 vCPUs (AMD EPYC).", "rev-vdW-DF2 search for a saddle and its ends in our DFT code, with the learned potential PET-MAD choosing the steps (114 atoms): 1,192 s on 16 vCPUs (AMD EPYC).", "rev-vdW-DF2 relaxation of a slab in our DFT code (108 atoms): 56 s on 16 vCPUs (AMD EPYC).", "rev-vdW-DF2 single point on a slab in our DFT code, with a search for lower electronic states, 3 runs (108 to 114 atoms): 35 to 473 s each on 16 vCPUs (AMD EPYC, Intel Xeon).", "r²SCAN+rVV10 single point on a slab in our DFT code, with a search for lower electronic states, 2 runs (108 to 114 atoms): 210 to 332 s each on 16 vCPUs (AMD EPYC, Intel Xeon).", "optB88-vdW single point on a slab in our DFT code, with a search for lower electronic states, 2 runs (108 to 114 atoms): 190 to 247 s each on 16 vCPUs (Intel Xeon).", "RPBE single point on a slab in our DFT code, with a search for lower electronic states, 2 runs (108 to 114 atoms): 62 to 180 s each on 16 vCPUs (AMD EPYC, Intel Xeon).", "searches for saddles and their ends with a learned potential, and not DFT (114 atoms): 22 s on one shared H100.", "rev-vdW-DF2 force constants of an adsorbate by finite differences in our DFT code (114 atoms): 831 s on 16 vCPUs (AMD EPYC)."]}